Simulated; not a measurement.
{"formula": "Tl2Hg3Se4", "space_group": "C2/c", "property": "Bader charges", "method": {"name": "r²SCAN+rVV10, with Bader's analysis of the density", "program": "our DFT code", "known_error": "In our tests on over 100 crystals, our DFT code's and VASP's mean charges of an element differed by 0.01 e in the median, and by about 0.3 e at most, in perchlorates, where our DFT code's match a calculation with all the electrons."}, "notes": ["A Bader charge is not an oxidation state: in a salt it's usually smaller, and in an alloy it also counts how the atoms share the space.", "Our own script averages the atoms' charges, and gives any maximum of the density on a bond between two like atoms of a non-metal or metalloid to those atoms.", "The values leave out spin–orbit coupling.", "The remaining notes are on the crystal's structure and ground state.", "The gap in r²SCAN+rVV10 is typically 20 to 30% too narrow, by our tests."], "structure": {"cell": {"a": 12.01, "b": 6.972, "c": 13.282, "beta": 116.2}, "sites": [["Tl", "8f", 0.1661, 0.0861, 0.0472], ["Hg", "4e", 0, 0.1349, 0.25], ["Hg", "8f", 0.0572, 0.3802, 0.6528], ["Se", "8f", 0.0987, 0.3597, 0.4325], ["Se", "8f", 0.1839, 0.1026, 0.7624]], "relaxed_in": "r²SCAN+rVV10", "starting_structure": "a measured one from the Crystallography Open Database"}, "values": {"mean_charges_e": {"Tl": 0.53, "Hg": 0.36, "Se": -0.54}, "mean_basin_volumes_Å3": {"Tl": 29.1, "Hg": 24.7, "Se": 29.3}}, "ground_state": {"method": "r²SCAN+rVV10", "program": "our DFT code", "energy_above_hull_meV_per_atom": 0, "magnetic_order": "none"}, "run_times": {"this_property": ["Our DFT code, r²SCAN+rVV10 single point with Bader charges (18 atoms, 81 k-points): 26 s on 16 vCPUs (AMD EPYC)."]}}